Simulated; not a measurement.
{"material": "amorphous SiO₂/largely crystalline HfO₂ with an oxide layer of 50% Al and 50% Tc", "family": "dipole layers between amorphous silica and largely crystalline hafnia", "design": {"dopant": "Tc", "codopant": "Al", "share": 50}, "added_cations_1e14_per_cm2": {"Al": 3.63, "Tc": 3.63}, "method": "Learned potentials made this structure. NEP89 quenched the two films, and PET-MAD relaxed them, and then, with every mass set to 25 u, melted the middle of the stack at 5000 K, held it at 3200 K for 4.5 ps, cooled it to 1400 K in 9 ps and then to 100 K, and relaxed it. r²SCAN at 500 eV (PAW, Γ point, dipole correction) then relaxed it for up to 12 steps, towards 0.12 eV/Å. Atoms tagged 0 stayed where the potentials put them, and those tagged 2 moved as one body. The undoped stacks' and crystalline oxides' values were calculated beforehand in the DFT code, with the same PAW files. A threshold shift is the vacuum step of a blank, which is the same stack with a layer of HfO₂, less this stack's. In trials with Tc alone, no chain of bonds joined the silica to the hafnia in 8 of 11 cells. The shift of such a cell is that of two separate faces with the oxide between them, and not of a bonded gate stack.", "check_against_measurements": "This method missed its check: for six elements, differences between mean shifts were 0.32 V off, where 0.25 was allowed and predicting no change gives 0.44. That supports a large change's direction, and not its size. The other quantities are unchecked. Measured with Al alone, in other stacks: +40 mV for each 10¹⁴/cm² (Suarez-Segovia et al., IEEE Electron Device Letters), and +0.12 V for 0.56 nm of its oxide (Zheng et al., IEEE Transactions on Electron Devices, 2022). No measured shift was compared for Tc.", "limits": "There is no silicon channel, gate metal or fixed charge, and the layer was put at the interface by hand. The potentials have no explicit long-range electrostatics. PET-MAD's energies favour large dipoles more than r²SCAN's do, so it probably exaggerates differences between layers. The slab's free faces can set its gap. The melt's height is fixed by an assumed volume for each oxide, which the added thickness mostly repeats.", "note": "This is one small glass. Its step scatters from glass to glass by 0.6 to 1.2 V, depending on the layer, so only the mean of many is a prediction. A state's shares are as the DFT code divides it among the atoms, and another division would give other shares.", "zero_of_the_shifts": "The blank only adds HfO₂ to HfO₂, which should shift nothing, yet its vacuum step lies 0.26 ± 0.05 V from that of the stack with no layer, for an unknown cause. So the zero of these shifts is unsure by about that much, and those from the blank were mostly more negative than the measured ones.", "left_out_of_the_mean_because": "the gap was under 0.2 eV", "r2SCAN": {"vacuum_step_hafnia_less_silica_eV": 0.507, "slab_gap_eV": 0.037, "highest_filled_state_shares": {"O": 0.94, "Si": 0.0, "Hf": 0.05, "Tc": 0.01, "Al": 0.0}, "lowest_empty_state_shares": {"O": 0.47, "Si": 0.01, "Hf": 0.0, "Tc": 0.51, "Al": 0.0}, "threshold_shift_V": -2.147, "largest_force_left_eV_per_angstrom": 1.55, "dopants": {"Al": {"effective_coordination_number": 4.13, "oxygen_bond_angstrom": 1.801, "share_of_its_oxygens_on_Si": 0.27, "share_of_its_oxygens_on_Hf": 0.47}, "Tc": {"effective_coordination_number": 3.92, "oxygen_bond_angstrom": 1.732, "share_of_its_oxygens_on_Si": 0.18, "share_of_its_oxygens_on_Hf": 0.24}}, "Si_O_Si_bridges": 44, "oxygens_on_one_Si": 8, "O_O_bonds": 0}, "structure_from_the_learned_potentials": {"cell_angstrom": [10.5, 10.5, 30.0], "elements": "O O Si O Si O Si O O O O Si O Si O O Si O O O O O O Si O O O O Si O O O Si Si Si O O Si O O Si O Si O O Si Si O O Si O Si Si O Si Si O O O O O O O O O O O Si O O Si Si O O Hf Hf O O O Hf Hf O O O O Hf Hf O Hf O Hf Hf O O O O O O O Hf Hf O O O O O O O O O Hf Hf O O O Hf Hf O O Hf O Hf O O O O Hf O Hf Hf O Hf Hf O O O O O Hf O Hf O O O O Tc O O O O O O O O Tc O Al O O Al Al O Tc O O O O Al Tc O O O", "tags": "0000110011101101010100000011000010000101101100111010111101000110010010101112212211121221222121112122111121111221121212222122211122211222121212211111111111111111111111111111", "positions_angstrom": [[2.664, 7.051, 7.263], [5.564, 3.476, 7.734], [6.219, 0.589, 6.764], [2.446, 10.055, 8.674], [4.164, 4.329, 11.523], [5.515, 0.058, 10.001], [6.163, 3.412, 6.234], [1.375, 8.033, 5.23], [7.399, 1.608, 12.878], [6.699, 6.646, 9.823], [0.539, 7.473, 12.033], [8.824, 4.387, 7.052], [7.905, 4.015, 11.939], [9.14, 4.698, 12.765], [7.292, 1.156, 7.876], [0.979, 5.78, 9.951], [5.41, 6.345, 5.74], [4.076, 7.123, 9.598], [6.736, 7.254, 5.431], [10.474, 0.217, 9.417], [0.376, 8.959, 7.482], [8.032, 5.595, 7.732], [9.531, 3.603, 8.292], [0.558, 3.048, 8.314], [3.46, 4.846, 8.313], [6.916, 9.828, 6.03], [4.982, 5.718, 11.582], [8.885, 6.249, 12.935], [0.179, 8.973, 5.883], [4.008, 6.889, 5.046], [3.392, 2.081, 8.335], [5.607, 4.732, 5.417], [1.155, 4.418, 10.823], [7.649, 8.38, 6.222], [3.836, 6.4, 8.19], [9.908, 4.815, 5.911], [5.872, 1.86, 5.767], [9.641, 0.347, 10.787], [5.21, 6.528, 7.339], [1.054, 8.415, 9.943], [7.919, 2.467, 11.558], [7.77, 8.082, 7.832], [5.342, 6.972, 10.626], [9.24, 7.064, 9.789], [9.162, 8.438, 5.584], [3.307, 0.58, 7.712], [7.945, 6.818, 8.815], [8.124, 10.365, 10.28], [10.493, 4.396, 11.901], [0.934, 4.253, 5.806], [2.564, 4.522, 11.594], [4.21, 3.451, 8.598], [6.96, 0.756, 9.531], [7.889, 0.753, 18.941], [0.932, 9.596, 8.82], [4.679, 9.802, 11.223], [0.987, 2.714, 5.184], [4.535, 3.468, 10.217], [1.383, 4.032, 7.335], [1.86, 5.415, 5.173], [4.829, 0.07, 7.46], [1.147, 3.145, 9.814], [6.968, 2.199, 10.29], [2.594, 0.757, 6.257], [7.766, 3.491, 6.252], [9.393, 1.89, 11.251], [0.278, 0.039, 5.377], [2.464, 6.873, 5.643], [5.419, 8.362, 11.438], [0.528, 1.597, 7.566], [0.209, 7.101, 10.451], [1.073, 1.298, 6.036], [6.901, 7.012, 14.808], [0.666, 9.698, 16.203], [3.497, 1.713, 20.612], [2.463, 8.604, 24.533], [0.992, 8.607, 23.139], [10.176, 3.271, 21.292], [8.963, 8.615, 22.932], [2.465, 1.602, 24.532], [6.119, 3.524, 19.487], [6.303, 6.71, 17.423], [8.384, 8.481, 16.725], [1.317, 10.356, 24.954], [2.523, 2.244, 18.953], [2.464, 5.1, 24.53], [10.38, 3.354, 23.417], [2.303, 3.439, 21.11], [7.717, 5.106, 24.517], [3.762, 6.853, 24.903], [5.127, 6.855, 23.427], [3.416, 8.803, 20.864], [3.76, 10.353, 24.908], [2.481, 10.458, 20.636], [9.946, 6.765, 21.341], [7.671, 3.093, 20.717], [8.964, 1.605, 22.935], [10.189, 10.338, 21.284], [0.995, 5.103, 23.134], [5.124, 10.354, 23.43], [3.397, 5.158, 20.765], [8.813, 0.763, 16.078], [4.93, 10.317, 21.357], [2.011, 4.008, 14.896], [3.709, 8.608, 22.947], [9.363, 3.885, 14.152], [7.381, 8.314, 19.758], [4.852, 3.474, 21.24], [7.197, 5.476, 19.98], [6.239, 8.606, 23.134], [5.128, 3.354, 23.427], [8.793, 2.056, 17.581], [10.081, 5.142, 19.383], [6.241, 1.603, 23.14], [5.282, 1.597, 19.454], [10.382, 6.855, 23.416], [5.872, 6.921, 19.555], [9.014, 6.858, 24.885], [6.571, 10.352, 24.952], [7.716, 8.606, 24.519], [8.967, 5.107, 22.932], [1.015, 3.406, 19.471], [1.317, 3.355, 24.954], [9.012, 10.357, 24.895], [3.713, 1.601, 22.946], [1.923, 9.082, 13.642], [9.2, 8.658, 20.702], [2.26, 7.103, 20.787], [7.718, 1.604, 24.523], [10.379, 10.357, 23.42], [3.761, 3.35, 24.903], [0.018, 4.588, 15.541], [8.931, 1.414, 20.775], [6.241, 5.106, 23.133], [6.572, 3.358, 24.948], [1.319, 6.852, 24.948], [4.862, 6.841, 21.293], [9.012, 3.356, 24.888], [8.859, 4.853, 20.865], [3.713, 5.101, 22.947], [6.3, 10.256, 19.831], [0.995, 1.606, 23.138], [6.573, 6.856, 24.947], [4.795, 8.712, 19.316], [4.44, 3.638, 13.017], [1.943, 10.125, 15.072], [4.968, 0.23, 12.588], [5.495, 1.603, 15.037], [9.482, 8.802, 14.253], [6.815, 9.758, 14.486], [7.244, 3.247, 17.843], [0.04, 10.12, 11.873], [4.613, 4.145, 15.845], [8.726, 5.663, 16.367], [7.6, 6.967, 16.32], [7.633, 10.383, 21.262], [10.095, 7.324, 13.646], [10.364, 3.417, 17.101], [3.444, 9.987, 15.798], [9.37, 9.678, 15.712], [0.734, 6.583, 19.821], [3.092, 9.642, 11.257], [6.191, 0.666, 13.853], [1.73, 1.216, 14.592], [1.966, 5.249, 19.26], [0.439, 6.378, 14.864], [3.674, 6.093, 14.261], [1.489, 9.127, 11.861], [3.66, 4.446, 14.518], [10.461, 8.095, 19.303], [10.076, 1.924, 19.153], [4.767, 5.145, 19.213]]}, "structure_after_r2SCAN": {"cell_angstrom": [10.5, 10.5, 30.0], "elements": "O O Si O Si O Si O O O O Si O Si O O Si O O O O O O Si O O O O Si O O O Si Si Si O O Si O O Si O Si O O Si Si O O Si O Si Si O Si Si O O O O O O O O O O O Si O O Si Si O O Hf Hf O O O Hf Hf O O O O Hf Hf O Hf O Hf Hf O O O O O O O Hf Hf O O O O O O O O O Hf Hf O O O Hf Hf O O Hf O Hf O O O O Hf O Hf Hf O Hf Hf O O O O O Hf O Hf O O O O Tc O O O O O O O O Tc O Al O O Al Al O Tc O O O O Al Tc O O O", "tags": "0000110011101101010100000011000010000101101100111010111101000110010010101112212211121221222121112122111121111221121212222122211122211222121212211111111111111111111111111111", "positions_angstrom": [[2.664, 7.051, 7.263], [5.564, 3.476, 7.734], [6.219, 0.589, 6.764], [2.446, 10.055, 8.674], [4.188, 4.309, 11.506], [5.531, -0.053, 9.986], [6.163, 3.412, 6.234], [1.375, 8.033, 5.23], [7.515, 1.426, 12.963], [6.708, 6.652, 9.809], [0.723, 7.456, 12.029], [8.824, 4.387, 7.052], [7.95, 3.859, 11.918], [9.211, 4.539, 12.681], [7.292, 1.156, 7.876], [0.785, 5.647, 10.046], [5.41, 6.345, 5.74], [4.087, 7.091, 9.613], [6.736, 7.254, 5.431], [10.498, 0.152, 9.404], [0.376, 8.959, 7.482], [8.032, 5.595, 7.732], [9.531, 3.603, 8.292], [0.558, 3.048, 8.314], [3.46, 4.846, 8.313], [6.916, 9.828, 6.03], [5.038, 5.671, 11.582], [9.115, 6.113, 12.481], [0.179, 8.973, 5.883], [4.008, 6.889, 5.046], [3.392, 2.081, 8.335], [5.607, 4.732, 5.417], [1.158, 4.304, 10.867], [7.649, 8.38, 6.222], [3.836, 6.4, 8.19], [9.908, 4.815, 5.911], [5.872, 1.86, 5.767], [9.655, 0.249, 10.762], [5.21, 6.528, 7.339], [1.114, 8.309, 9.884], [7.914, 2.29, 11.63], [7.77, 8.082, 7.832], [5.362, 6.947, 10.639], [9.255, 7.137, 9.769], [9.162, 8.438, 5.584], [3.307, 0.58, 7.712], [7.964, 6.825, 8.82], [8.147, 10.26, 10.233], [10.644, 4.0, 12.062], [0.934, 4.253, 5.806], [2.604, 4.576, 11.525], [4.21, 3.451, 8.598], [6.965, 0.671, 9.535], [7.65, 0.138, 18.366], [0.959, 9.527, 8.832], [4.774, 9.786, 11.314], [0.987, 2.714, 5.184], [4.552, 3.443, 10.206], [1.383, 4.032, 7.335], [1.86, 5.415, 5.173], [4.829, 0.07, 7.46], [1.183, 3.086, 9.795], [6.94, 2.065, 10.365], [2.594, 0.757, 6.257], [7.766, 3.491, 6.252], [9.389, 1.775, 11.217], [0.278, 0.039, 5.377], [2.464, 6.873, 5.643], [5.434, 8.303, 11.492], [0.528, 1.597, 7.566], [0.209, 7.079, 10.481], [1.073, 1.298, 6.036], [7.275, 6.376, 14.542], [0.11, 9.989, 16.033], [3.337, 1.004, 20.207], [2.289, 7.942, 24.091], [0.819, 7.946, 22.697], [10.006, 2.606, 20.845], [8.79, 7.954, 22.49], [2.291, 0.941, 24.09], [5.92, 2.897, 19.117], [6.117, 6.322, 16.968], [8.201, 8.219, 16.421], [1.144, 9.694, 24.512], [2.295, 1.508, 18.542], [2.29, 4.439, 24.088], [10.207, 2.692, 22.975], [2.143, 2.764, 20.659], [7.544, 4.444, 24.075], [3.588, 6.191, 24.461], [4.953, 6.193, 22.985], [3.246, 8.131, 20.437], [3.587, 9.692, 24.466], [2.29, 9.776, 20.228], [9.778, 6.098, 20.888], [7.492, 2.44, 20.288], [8.79, 0.943, 22.493], [10.002, 9.687, 20.809], [0.822, 4.441, 22.692], [4.951, 9.693, 22.988], [3.213, 4.508, 20.333], [8.008, 0.448, 15.357], [4.752, 9.681, 20.887], [1.967, 3.903, 14.904], [3.536, 7.947, 22.505], [9.228, 3.939, 14.19], [7.217, 7.653, 19.267], [4.669, 2.833, 20.797], [7.008, 4.841, 19.586], [6.066, 7.944, 22.692], [4.954, 2.692, 22.985], [8.5, 1.554, 17.129], [9.897, 4.463, 18.943], [6.068, 0.941, 22.698], [5.09, 0.969, 19.007], [10.209, 6.193, 22.974], [5.689, 6.274, 19.135], [8.841, 6.196, 24.443], [6.397, 9.691, 24.51], [7.543, 7.944, 24.077], [8.794, 4.445, 22.49], [0.814, 2.728, 19.078], [1.143, 2.693, 24.512], [8.839, 9.696, 24.453], [3.54, 0.94, 22.504], [1.846, 9.18, 13.807], [9.016, 8.001, 20.261], [2.078, 6.432, 20.337], [7.545, 0.942, 24.081], [10.205, 9.696, 22.978], [3.588, 2.688, 24.461], [-0.069, 4.424, 15.607], [8.749, 0.762, 20.33], [6.068, 4.444, 22.691], [6.398, 2.696, 24.506], [1.146, 6.19, 24.506], [4.675, 6.197, 20.845], [8.838, 2.694, 24.446], [8.674, 4.195, 20.442], [3.54, 4.439, 22.504], [6.105, 9.608, 19.334], [0.822, 0.944, 22.696], [6.399, 6.195, 24.504], [4.618, 8.059, 18.874], [4.386, 3.583, 12.996], [1.799, 10.015, 15.373], [5.247, 0.194, 12.612], [5.474, 1.071, 15.135], [9.407, 8.577, 13.944], [6.566, 9.128, 14.307], [7.072, 2.777, 17.432], [0.089, 10.049, 11.842], [4.59, 3.862, 15.809], [8.804, 5.421, 16.618], [7.615, 6.583, 16.156], [7.46, 9.728, 20.734], [10.142, 7.132, 13.487], [10.142, 2.771, 16.635], [2.906, 9.289, 16.428], [8.99, 9.451, 15.32], [0.538, 5.914, 19.411], [3.167, 9.652, 11.399], [6.47, 0.306, 14.04], [2.289, 1.115, 15.079], [1.773, 4.572, 18.803], [0.325, 6.209, 14.783], [3.706, 5.964, 14.384], [1.568, 9.127, 11.972], [3.619, 4.307, 14.534], [10.25, 7.404, 18.837], [9.816, 1.328, 18.68], [4.581, 4.516, 18.767]]}, "run_times": ["melt and quench of 2 cells with the learned potential PET-MAD, 64 runs (172 atoms): 3,551 to 6,414 s each on 4 vCPUs (AMD EPYC, Intel Xeon).", "r²SCAN relaxation, 128 runs (172 atoms): 168 to 1,793 s each on 16 vCPUs (AMD EPYC, Intel Xeon).", "HSE06 single point, 2 runs (172 atoms): 1,101 to 1,253 s each on 16 vCPUs (AMD EPYC, Intel Xeon)."]}